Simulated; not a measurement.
{"formula": "TiCuSn4", "space_group": "P4/mcc", "property": "plasma frequency and Fermi velocity", "method": {"name": "r²SCAN", "program": "The DFT code and BoltzTraP2 26.3.1", "known_error": "In our tests on 28 metals, its plasma frequencies missed the measured ones by 13% in the median and were mostly too high, most of all in the magnets Fe and FeSn, at 1.7 and 2.6 times the measured."}, "notes": ["BoltzTraP2 interpolated the bands from 548 irreducible k-points. The sums over the Fermi surface are at 300 K, without spin–orbit coupling. The plasma frequency is Drude's, unscreened. All electrons are taken to have one mean free path λ, which isn't calculated. Correlations that make electrons heavier are left out.", "These are the figures of the magnetic order that is given, and can change much with that order.", "The remaining notes are on the crystal's structure and ground state.", "r²SCAN puts grey tin, the reference for Sn, about 0.1 eV per atom too far below white tin, the metal (against the real difference in Mehl et al., arXiv:2010.07168). So a metal's formation energy can be about 0.1 eV too high for each Sn atom, as our fit to measured intermetallics also finds, with a wide scatter. That changes its energy above the hull only where elemental Sn is a competing phase.", "r²SCAN can give a metal moments that are too large, or that the real one lacks, and can choose the wrong order."], "structure": {"cell": {"a": 6.799, "c": 5.516}, "sites": [["Ti", "2a", 0, 0, 0.25], ["Cu", "2c", 0.5, 0.5, 0.25], ["Sn", "8m", 0.1623, 0.3432, 0]], "relaxed_in": "r²SCAN", "starting_structure": "a calculated one from the Alexandria database"}, "values": {"plasma_frequency_eV": 4.11, "rms_fermi_velocity_1e5_m_per_s": 5.48, "resistivity_times_mean_free_path_1e-16_ohm_m2": 18.1, "lowest_plasma_frequency_eV": 3.97, "highest_plasma_frequency_eV": 4.38, "resistivity_times_mean_free_path_along_best_axis_1e-16_ohm_m2": 16.0, "resistivity_times_mean_free_path_along_worst_axis_1e-16_ohm_m2": 19.5, "spin_polarisation_of_current_percent": -25}, "ground_state": {"method": "r²SCAN", "program": "dft", "energy_above_hull_meV_per_atom": 147, "magnetic_order": "ferromagnetic"}, "notes_on_the_results": {"notes": ["The plasma frequency is 3.97 eV in the ab plane and 4.38 along c, with a root mean square of 4.11.", "The resistivity times λ is 19.5 × 10⁻¹⁶ Ω m² in the ab plane and 16.0 along c, with a harmonic mean of 18.1.", "The mean plasma frequency is 2.52 eV for the majority spin and 3.25 eV for the minority spin, which add in squares. In these sums the two spins have 0.21 and 0.25 states per eV and atom, with root-mean-square velocities of 5.00 and 5.84 × 10⁵ m/s. With one relaxation time, the current's spin polarisation is 25%, in favour of the minority spin."]}, "run_times": {"this_property": ["r²SCAN single point with band energies, 7 runs (12 atoms, 384 k-points, spin-polarised): from 15 s (bands at 42 k-points) to 47 s (bands at 320 k-points) on 16 vCPUs (AMD EPYC), summing to 3.7 min.", "BoltzTraP2, band interpolation and Boltzmann transport, 4 runs (12 atoms): from 7 s (14 bands, 42 irreducible k-points) to 12 s (15 bands, 548 irreducible k-points) on 4 vCPUs (AMD EPYC), summing to 39 s.", "Together these used 61 vCPU-minutes."]}}